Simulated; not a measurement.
{"formula": "La6Mg2ON", "space_group": "Fm-3m", "property": "electric field gradients and quadrupole couplings", "method": {"name": "r²SCAN+rVV10", "program": "dft", "known_error": "In our tests on 74 crystals, 83 quadrupole couplings of various elements lay typically 10% from the measured ones, and within 25% four times in five, though small ones can be far off."}, "notes": ["The gradients are for atoms at rest. Vzz is the tensor's principal value of largest size. A coupling is the size of eQVzz/h, for the isotope's tabulated quadrupole moment Q (Stone, IAEA, INDC(NDS)-0833, 2021)."], "structure": {"cell": {"a": 10.259}, "sites": [["La", "24e", 0.2522, 0, 0], ["Mg", "8c", 0.25, 0.25, 0.25], ["O", "4a", 0, 0, 0], ["N", "4b", 0.5, 0.5, 0.5]], "relaxed_in": "r²SCAN+rVV10", "starting_structure": "a calculated one from the Alexandria database"}, "values": {"sites": {"La": {"Vzz_1e21_V_per_m2": -20.2, "asymmetry": 0.0, "Vzz_axis": "along ⟨100⟩ (along its bonds to N and O)", "isotope": "139La", "quadrupole_coupling_size_MHz": 101, "highest_NQR_line_MHz": 21.6}, "Mg": {"Vzz_1e21_V_per_m2": 0.0}, "O": {"Vzz_1e21_V_per_m2": 0.0}, "N": {"Vzz_1e21_V_per_m2": 0.0}}}, "ground_state": {"method": "r²SCAN+rVV10", "program": "dft", "energy_above_hull_meV_per_atom": 0, "magnetic_order": "none"}, "notes_on_the_results": {"notes": ["Among the atoms of La, Vzz lies along 3 different directions."]}, "run_times": {"this_property": ["r²SCAN+rVV10 single point with electric field gradients (10 atoms, 12×12×12 k-mesh): 10 s on 16 vCPUs (AMD EPYC).", "r²SCAN+rVV10 single point with electric field gradients (10 atoms, 9×9×9 k-mesh): 16 s on 4 vCPUs (AMD EPYC).", "Together these used 3.7 vCPU-minutes."]}}